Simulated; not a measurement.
{"title": "Co-reactant's ligand exchange, on α-cristobalite SiO₂(101) with 4.9 single silanols per nm²: first AlMe₃ monomer binds at O–H and loses Me as CH₄; then H₂O replaces the grafted group's Me with OH, releasing CH₄; and in this step H₂O replaces the grafted group's Me with OH, releasing CH₄", "sort": "co-reactant's ligand exchange", "process": "Steps of this sort occur in a co-reactant's half-cycle of atomic layer deposition. These molecules and this surface are one of many combinations that were calculated for comparison, and need not be a working process.", "equation": "O–AlMe(OH)* + H₂O → O–Al(OH)₂* + CH₄", "notation": "A star marks what is bound to the surface. The atoms before a grafted atom count the surface's hydrogens that its ligands have taken, and it may be bonded to more. Me is methyl.", "surface": "α-cristobalite SiO₂(101) with 4.9 single silanols per nm², carrying the product of O–H* + AlMe₃ → O–AlMe₂* + CH₄, and then of O–AlMe₂* + H₂O → O–AlMe(OH)* + CH₄. Its Al atom is bonded to one O and one OH of the face's own", "molecules": ["AlMe₃, trimethylaluminium (TMA)", "H₂O, water", "CH₄, methane"], "series": [{"series": "on α-cristobalite SiO₂(101) with 4.9 single silanols per nm²: first MMe₃ binds at O–H and loses Me as CH₄; then H₂O replaces the grafted group's Me with OH, releasing CH₄; and in this step H₂O replaces the grafted group's Me with OH, releasing CH₄", "what_changes": "the central atom M", "here": "Al"}, {"series": "on α-cristobalite SiO₂(101) with 4.9 single silanols per nm²: first AlL₃ binds at O–H and loses L as HL; then H₂O replaces the grafted group's L with OH, releasing HL; and in this step H₂O replaces the grafted group's L with OH, releasing HL", "what_changes": "the ligand L", "here": "Me"}, {"series": "on α-cristobalite SiO₂(101) with 4.9 single silanols per nm²: H₂O replaces one Me of grafted AlMe₃ monomer after another", "what_changes": "the number of ligands already replaced", "here": 1}], "method": {"slab": "The slab was cut from the bulk crystal, with two sheets of tetrahedra. Its lowest layers are held at the bulk's places, and their cut bonds are capped with H. Its top was annealed with the learned potential PET-MAD-S 1.6, and r²SCAN+rVV10 then chose among several forms. The cell has r²SCAN+rVV10's own lattice constants. For this record DFT relaxed all but the 40 held atoms of the slab's 118 (AlSi₃₂CH₁₉O₆₅), in a periodic cell of 12.86 by 12.86 Å at 99° (1.63 nm²) that is 25 Å high. Any DFT that went into making the slab beforehand, as for its lattice constants, was done in our DFT code, another plane-wave PAW code.", "dft": "Plane-wave PAW DFT in VASP 6.6.1, with a cutoff of 500 eV, the Γ point alone, Gaussian smearing of 0.01 eV and a dipole correction. Each gas is one molecule in a box, at the same cutoff. The PAW datasets are VASP's Al, C_GW_new, H_GW, O_GW_new and Si, whose projectors are applied in real space on slabs. Structures were converged on r²SCAN+rVV10's own forces, to 0.03 eV/Å unless a doubt says otherwise, by our optimiser, in which a learned potential only chooses the next point. Each energy is then a single point from a fresh start, with its total moment held at a whole number. Where a closed shell on a slab had orbitals that polarise easily, or a narrow gap, a start with opposed moments was tried too, and a triplet if that won, if the gap was narrow or, in r²SCAN+rVV10, if one atom had filled and empty levels close together. A molecule with a small gap was tried at other total moments. Other methods began from r²SCAN+rVV10's moments, and on a slab kept an open shell's total. The lowest state is given, and that search can miss a lower one. The values in HSE06-D3(BJ), rev-vdW-DF2 and RPBE are such single points on r²SCAN+rVV10's structures, and not those methods' own minima or saddles. RPBE has no dispersion term, so can put a state that dispersion binds, as it does a large adsorbed molecule, far too high. Short launches in RPBE start each run, seed its spins, and print the charges of r²SCAN+rVV10's orbitals, which they then hold still. Their energies and forces, of which VASP can warn, aren't used.", "search": "Paths were searched with the potential PET-MAD (PET-MAD-S 1.6, learned from r²SCAN without spin), with D3(BJ) added. From 3 choices of reacting atoms it relaxed 208 poses with the bonds half made, tried to climb from 32 of them to saddles, and drove the bonds from 20 other starts, and found 48 paths, repeats included. The choices were of these sorts: at the grafted Al, with the molecule's hydrogen going straight to the Me; at the grafted Al, with the molecule's proton passed on by an OH bonded to one Si; at the grafted Al, with the molecule's proton passed on by an OH bonded to one Al and one Si. A second learned potential made 158 further searches for saddles and relaxed 200 poses of the adsorbed gas. The path that is given began as the second potential's proposal. 7 of the lowest paths were then tried in DFT. The record gives one that runs downhill from the gas if there is one, and otherwise the lowest, preferring those without side reactions. Each saddle has a negative curvature in DFT, and was followed down on both sides. A lower path, or another reaction altogether, may exist. Any barrier between the gas and the path's start wasn't searched for in DFT.", "clusters": "A value “on a cluster” is the slab's in HSE06-D3(BJ), plus the named method's less HSE06-D3(BJ)'s on CH15AlO5Si2, which is cut from each structure around the reacting atoms, with H on its 7 cut bonds. A gas is its own cluster. Those runs are PySCF's, all-electron and scalar-relativistic (X2C), with density fitting and no counterpoise correction. The functionals are in x2c-TZVPPall with added diffuse functions, and the VV10 and rVV10 terms are evaluated on densities that were converged without them. CCSD(T) is on restricted Hartree–Fock orbitals in x2c-TZVPPall, with a frozen core, and without the empty natural orbitals that MP2 and HSE06 hardly fill. MP2 adds those orbitals and the step to x2c-QZVPPall with diffuse functions, without extrapolating. Whatever the cluster leaves out, such as most of a molecule's binding by dispersion, stays the hybrid's. As a test of the cut, the change from r²SCAN+rVV10 to HSE06-D3(BJ) in the barrier differs by 0.03 eV between cluster and slab, or 2% of that value. In six other cases, ωB97M-V's values on a cluster lay a mean 0.07 eV (6%) from its values on the whole slab in our DFT code, mostly binding more, and 0.19 eV (25%) for one adsorption.", "zero_point_terms": "They are harmonic, from the vibrations of 14 atoms at and around the reacting bonds, with all the others held. Each is for r²SCAN+rVV10's own states, and needn't suit a method whose value is between others. DFT's are from central differences of 0.03 Å, which soften the turning of an X–H, so that a free H₂'s or HF's reads up to about 200i cm⁻¹. "}, "known_errors": ["This sort of step missed our check against measurements. Against 4 measured apparent activation energies, of silanes with silica's OH and of water with Al–CH₃, with zero-point terms added, r²SCAN+rVV10 was off by 0.27 eV on average (31% of their mean size), and too low in 2. On the same structures the error was 0.26 eV (30%) in HSE06-D3(BJ), 0.28 eV (33%) in rev-vdW-DF2, 0.48 eV (56%) in RPBE. Of 5 differences over 0.3 eV between those cases, r²SCAN+rVV10 had the right sign in 3, and was off by 0.45 eV (55%) on average. One reference was measured in supercritical CO₂, and one is our slope through two measured rates. No barrier of a metal precursor, or on a nitride, was checked. As a rough test of energies, one molecule's ligand exchanges in r²SCAN+rVV10 released this share of a whole cycle's measured heat, which includes the film's condensation: 72% for Al₂O₃. These checks, and any counts of repeated searches, are from calculations in our DFT code, another code. On our DFT code's structures for 81 cases, VASP's barriers and energies differed from that code's by a mean 0.016 eV in r²SCAN+rVV10 (1.4% of their mean size), by 0.009 eV or less in HSE06-D3(BJ) and RPBE (under 1%), and by 0.031 eV in rev-vdW-DF2 (3%). In the 38 quickest of 64 cases that were repeated whole, r²SCAN+rVV10's values differed by a median 0.013 eV (1%). But three of those searches ended with another path or site, and had values up to fourfold, or 1.5 eV, apart.", "In 97 random steps of this kind, searched with one potential, a second search with twice the tries found a path more than 0.1 eV lower, or one with no barrier, in 16, where barriers averaged 0.9 eV. Three slower ones hadn't ended, and neither search can find a mechanism that wasn't among its routes.", "In our DFT code, a finer k-mesh moved barriers and reaction energies by under 0.01 eV on average (under 1%), and by 0.17 eV at most.", "Energies are electronic ones, extrapolated to no smearing, with no zero-point, thermal or entropy terms and no spin–orbit coupling. They hold for this slab and coverage, and the slab's size wasn't varied for this case."], "reacting_bonds": {"site_and_mechanism": "at the grafted Al, with the molecule's proton passed on by an OH bonded to one Al and one Si", "bonds_to_form": ["Al111–O119", "H120–O104", "H117–C112"], "bonds_to_break": ["O119–H120", "O104–H117", "Al111–C112"]}, "outcome": "One saddle was found on the path.", "values": [{"quantity": "barrier", "definition": "The energy of the saddle less that of the path's start.", "eV": {"r²SCAN+rVV10": 1.32, "CCSD(T) on a cluster": 1.54, "HSE06-D3(BJ)": 1.4, "rev-vdW-DF2": 1.29, "RPBE": 1.35, "ωB97M-V on a cluster": 1.52}, "agreement": "The slab's 3 methods with dispersion span 0.11 eV, or 8% of r²SCAN+rVV10's value.", "zero_point_term_to_add_eV": {"r²SCAN+rVV10": -0.15}}, {"quantity": "saddle's energy from the gas", "definition": "The energy of the saddle less that of the reactants apart. It's negative where the saddle lies below the gas's level.", "eV": {"r²SCAN+rVV10": 0.21, "CCSD(T) on a cluster": 0.51, "HSE06-D3(BJ)": 0.32, "rev-vdW-DF2": 0.28, "RPBE": 0.61, "ωB97M-V on a cluster": 0.47}, "agreement": "The slab's 3 methods with dispersion agree on the sign, and span 0.11 eV, or 52% of r²SCAN+rVV10's value. RPBE, without dispersion, has the same sign as r²SCAN+rVV10.", "zero_point_term_to_add_eV": {"r²SCAN+rVV10": -0.02}}, {"quantity": "reverse barrier", "definition": "The energy of the saddle less that of the path's end.", "eV": {"r²SCAN+rVV10": 1.77, "CCSD(T) on a cluster": 2.06, "HSE06-D3(BJ)": 1.77, "rev-vdW-DF2": 1.71, "RPBE": 1.77, "ωB97M-V on a cluster": 1.99}, "agreement": "The slab's 3 methods with dispersion span 0.06 eV, or 3% of r²SCAN+rVV10's value.", "zero_point_term_to_add_eV": {"r²SCAN+rVV10": -0.07}}, {"quantity": "adsorption energy", "definition": "The energy of the path's start less that of the reactants apart. It's negative where the gas binds. The value includes a change of the surface's own, in which O104–Al111 parted. Only places near the reacting sites were searched.", "eV": {"r²SCAN+rVV10": -1.12, "CCSD(T) on a cluster": -1.03, "HSE06-D3(BJ)": -1.08, "rev-vdW-DF2": -1.0, "RPBE": -0.74, "ωB97M-V on a cluster": -1.05}, "agreement": "The slab's 3 methods with dispersion agree on the sign, and span 0.12 eV, or 11% of r²SCAN+rVV10's value. RPBE, without dispersion, has the same sign as r²SCAN+rVV10.", "zero_point_term_to_add_eV": {"r²SCAN+rVV10": 0.13}}, {"quantity": "reaction energy", "definition": "The energy of the products apart less that of the reactants apart. It's negative where the step releases energy. The surface after was relaxed from this path's end, and may not be in its lowest form.", "eV": {"r²SCAN+rVV10": -1.41, "CCSD(T) on a cluster": -1.39, "HSE06-D3(BJ)": -1.28, "rev-vdW-DF2": -1.28, "RPBE": -1.24, "ωB97M-V on a cluster": -1.36}, "agreement": "The slab's 3 methods with dispersion agree on the sign, and span 0.13 eV, or 9% of r²SCAN+rVV10's value. RPBE, without dispersion, has the same sign as r²SCAN+rVV10.", "zero_point_term_to_add_eV": {"r²SCAN+rVV10": 0.04}}, {"quantity": "reaction energy to the lowest product found", "definition": "The same equation's energy, to the lowest product of a separate search over sites and conformers, which a learned potential proposed and DFT relaxed. No path to that product was calculated. This case's series take this value. Its route or site, before it relaxed: at the grafted Al, with the molecule's proton passed on by an OH bonded to one Si. In it O97 is bonded to H120 and Si73; Al111 is bonded to O98, O119, O116 and O104; O119 is bonded to H121 and Al111; H120 is bonded to O97.", "eV": {"r²SCAN+rVV10": -1.52, "HSE06-D3(BJ)": -1.39, "rev-vdW-DF2": -1.4, "RPBE": -1.4}, "agreement": "The slab's 3 methods with dispersion agree on the sign, and span 0.13 eV, or 9% of r²SCAN+rVV10's value. RPBE, without dispersion, has the same sign as r²SCAN+rVV10."}, {"quantity": "reaction energy before anything leaves", "definition": "The energy of the path's end less that of the reactants apart.", "eV": {"r²SCAN+rVV10": -1.57, "CCSD(T) on a cluster": -1.55, "HSE06-D3(BJ)": -1.45, "rev-vdW-DF2": -1.42, "RPBE": -1.15, "ωB97M-V on a cluster": -1.52}, "agreement": "The slab's 3 methods with dispersion agree on the sign, and span 0.15 eV, or 10% of r²SCAN+rVV10's value. RPBE, without dispersion, has the same sign as r²SCAN+rVV10.", "zero_point_term_to_add_eV": {"r²SCAN+rVV10": 0.05}}, {"quantity": "desorption energy of what leaves", "definition": "The energy of the products apart less that of the path's end. It includes the surface's relaxation afterwards, and no barrier to it was searched for.", "eV": {"r²SCAN+rVV10": 0.15, "CCSD(T) on a cluster": 0.16, "HSE06-D3(BJ)": 0.17, "rev-vdW-DF2": 0.15, "RPBE": -0.09, "ωB97M-V on a cluster": 0.16}, "agreement": "The slab's 3 methods with dispersion agree on the sign, and span 0.02 eV, or 13% of r²SCAN+rVV10's value. RPBE, without dispersion, has the opposite sign to r²SCAN+rVV10.", "zero_point_term_to_add_eV": {"r²SCAN+rVV10": -0.01}}], "rate_constants": {"about": "log₁₀ of rates in s⁻¹ over one saddle at one site, by harmonic transition-state theory. Each takes its method's energies, and r²SCAN+rVV10's quantum vibrations of the atoms that the zero-point terms cover, with those under 50 cm⁻¹ raised to that. The spread is that of the methods with dispersion. It isn't the whole error, since tunnelling, other paths, anharmonic motion and the other atoms' entropy are left out. None is given where a barrier is too low for the theory, or from a molecule that the method binds by under 3kT. They haven't been checked against measurements, and aren't rates of growth or etching.", "tables": [{"of": "From the gas over the saddle. It's for a free site and an ideal gas at 1 Torr, and holds while adsorbed molecules mostly desorb again. None is given where they would mostly fill the site.", "rates": [{"celsius": 200, "log10_per_second": {"r²SCAN+rVV10": -0.1, "CCSD(T) on a cluster": -3.4, "HSE06-D3(BJ)": -1.4, "rev-vdW-DF2": -1.0, "RPBE": -4.5, "ωB97M-V on a cluster": -2.9}, "spread_in_decades": 3.3}, {"celsius": 300, "log10_per_second": {"r²SCAN+rVV10": 0.1, "CCSD(T) on a cluster": -2.6, "HSE06-D3(BJ)": -0.9, "rev-vdW-DF2": -0.6, "RPBE": -3.5, "ωB97M-V on a cluster": -2.2}, "spread_in_decades": 2.7}, {"celsius": 400, "log10_per_second": {"r²SCAN+rVV10": 0.3, "CCSD(T) on a cluster": -2.0, "HSE06-D3(BJ)": -0.5, "rev-vdW-DF2": -0.3, "RPBE": -2.7, "ωB97M-V on a cluster": -1.6}, "spread_in_decades": 2.3}]}, {"of": "From the path's start over the saddle. The molecule can desorb instead, so this doesn't rank gases by how readily they react.", "rates": [{"celsius": 100, "log10_per_second": {"r²SCAN+rVV10": -3.4, "CCSD(T) on a cluster": -6.3, "HSE06-D3(BJ)": -4.3, "rev-vdW-DF2": -2.9, "RPBE": -3.8, "ωB97M-V on a cluster": -6.0}, "spread_in_decades": 3.4}, {"celsius": 200, "log10_per_second": {"r²SCAN+rVV10": 0.0, "CCSD(T) on a cluster": -2.3, "HSE06-D3(BJ)": -0.8, "rev-vdW-DF2": 0.4, "RPBE": -0.3, "ωB97M-V on a cluster": -2.1}, "spread_in_decades": 2.7}, {"celsius": 300, "log10_per_second": {"r²SCAN+rVV10": 2.2, "CCSD(T) on a cluster": 0.3, "HSE06-D3(BJ)": 1.6, "rev-vdW-DF2": 2.5, "RPBE": 1.9, "ωB97M-V on a cluster": 0.5}, "spread_in_decades": 2.2}, {"celsius": 400, "log10_per_second": {"r²SCAN+rVV10": 3.7, "CCSD(T) on a cluster": 2.1, "HSE06-D3(BJ)": 3.2, "rev-vdW-DF2": 4.0, "RPBE": 3.5, "ωB97M-V on a cluster": 2.3}, "spread_in_decades": 1.9}]}, {"of": "Backwards from the path's end over the saddle. The molecule can desorb instead, so this doesn't rank gases by how readily they react.", "rates": [{"celsius": 100, "log10_per_second": {"r²SCAN+rVV10": -12.8, "CCSD(T) on a cluster": -16.7, "HSE06-D3(BJ)": -12.7, "rev-vdW-DF2": -11.9, "RPBE": null, "ωB97M-V on a cluster": -15.7}, "spread_in_decades": 4.8}, {"celsius": 200, "log10_per_second": {"r²SCAN+rVV10": -8.1, "CCSD(T) on a cluster": -11.2, "HSE06-D3(BJ)": -8.1, "rev-vdW-DF2": -7.5, "RPBE": null, "ωB97M-V on a cluster": -10.4}, "spread_in_decades": 3.7}, {"celsius": 300, "log10_per_second": {"r²SCAN+rVV10": null, "CCSD(T) on a cluster": null, "HSE06-D3(BJ)": -5.1, "rev-vdW-DF2": null, "RPBE": null, "ωB97M-V on a cluster": -7.0}}]}]}, "notes": ["This hydroxide can react further. The reaction energy leaves that out.", "HSE06-D3(BJ)'s exact exchange is on VASP's coarser grid (PRECFOCK = Fast). "], "states": {"about": "All of these are r²SCAN+rVV10's, unless a key names another method. An atom's number is its place in the cell, and a bonded neighbour is any atom within about 1.3 times the sum of the covalent radii, which at a saddle can be a mere contact. Energies count from the surface before the step, with any arriving gas far away. An imaginary wavenumber is from DFT's curvature along a direction that the optimiser's model gave, so its size is roughly a lower limit. Stiff vibrations are the harmonic ones above 1300 cm⁻¹, of the atoms around the reacting bonds alone. A slab's gap and edges are those of the whole thin slab at its k-points, surface states and underside included, so they aren't the material's own. Where a molecule has no bound empty level, its LUMO is a state of its box. The dipole is the whole cell's, and is positive where its positive end is on top. Bader's charges are from VASP's smooth valence density, in basins that critic2 found, and in tests lay up to 0.23 e from those of our DFT code (about 6% of Si's, and 10% of H's). ", "in_order": [{"state": "the surface before the step", "is": "a minimum", "lengths_Å": {"H117–C112": 2.9, "O104–H117": 0.98, "Al111–C112": 1.94}, "stiff_vibrations_per_cm": [1441, 1447, 3004, 3077, 3086, 3607, 3872], "bonded_neighbours_Å": {"O104": "H117 0.98, Si81 1.69, Al111 1.98", "Al111": "O98 1.73, O116 1.74, O104 1.98, C112 1.94", "C112": "H113 1.09, H115 1.10, H114 1.10, Al111 1.94", "H117": "O104 0.98"}, "bader_charges_e": {"O104": -1.53, "Al111": 2.42, "C112": -0.7, "H117": 0.69}, "gap_eV": {"r²SCAN+rVV10": 5.53, "HSE06-D3(BJ)": 6.41}, "band_edges_from_the_vacuum_eV": {"r²SCAN+rVV10": {"highest_filled": -7.0, "lowest_empty": -1.47}, "HSE06-D3(BJ)": {"highest_filled": -7.71, "lowest_empty": -1.29}}, "dipole_e_Å": 0.05}, {"state": "the arriving gas", "is": "a molecule of H₂O", "lengths_Å": {"O119–H120": 0.96}, "stiff_vibrations_per_cm": [1629, 3778, 3882], "bonded_neighbours_Å": {"O119": "H120 0.96, H121 0.96", "H120": "O119 0.96"}, "bader_charges_e": {"O119": -1.25, "H120": 0.62}, "homo_lumo_gap_eV": {"r²SCAN+rVV10": 7.19, "HSE06-D3(BJ)": 7.95}}, {"state": "the path's start", "is": "a minimum", "energy_eV": -1.12, "lengths_Å": {"Al111–O119": 1.89, "H120–O104": 1.78, "H117–C112": 4.7, "O119–H120": 0.99, "O104–H117": 0.97, "Al111–C112": 1.94}, "bonded_neighbours_Å": {"O104": "H117 0.97, Si81 1.64", "Al111": "O98 1.71, O116 1.79, O119 1.89, C112 1.94", "C112": "H115 1.09, H113 1.10, H114 1.10, Al111 1.94", "H117": "O104 0.97", "O119": "H120 0.99, H121 0.99, Al111 1.89", "H120": "O119 0.99"}, "bader_charges_e": {"O104": -1.48, "Al111": 2.42, "C112": -0.71, "H117": 0.69, "O119": -1.44, "H120": 0.69, "sum over the atoms from the gas": -0.03}, "gap_eV": {"r²SCAN+rVV10": 5.68, "HSE06-D3(BJ)": 6.5}, "dipole_e_Å": 0.21, "other_bonds_since_the_reactants": "O104–Al111 parted"}, {"state": "the saddle", "is": "a saddle", "energy_eV": 0.21, "lengths_Å": {"Al111–O119": 1.83, "H120–O104": 1.5, "H117–C112": 1.35, "O119–H120": 1.04, "O104–H117": 1.3, "Al111–C112": 2.05}, "angles_deg": {"H120–O119–Al111": 103, "C112–Al111–O119": 105, "O119–H120–O104": 153, "H117–O104–H120": 84, "O104–H117–C112": 167, "Al111–C112–H117": 75}, "imaginary_wavenumber_per_cm": 1052, "bonded_neighbours_Å": {"O104": "Si81 1.60", "Al111": "O116 1.70, O98 1.72, O119 1.83, C112 2.05", "C112": "H115 1.09, H114 1.09, H113 1.10, H117 1.35, Al111 2.05", "H117": "C112 1.35", "O119": "H121 0.98, H120 1.04, Al111 1.83", "H120": "O119 1.04"}, "bader_charges_e": {"O104": -1.48, "Al111": 2.46, "C112": -0.74, "H117": 0.46, "O119": -1.42, "H120": 0.69}, "gap_eV": {"r²SCAN+rVV10": 5.79, "HSE06-D3(BJ)": 6.63}, "dipole_e_Å": 0.07, "other_bonds_since_the_reactants": "O104–Al111 parted"}, {"state": "the path's end", "is": "a minimum", "energy_eV": -1.57, "lengths_Å": {"Al111–O119": 1.72, "H120–O104": 0.98, "H117–C112": 1.09, "O119–H120": 1.79, "O104–H117": 3.17, "Al111–C112": 3.89}, "bonded_neighbours_Å": {"O104": "H120 0.98, Si81 1.60", "Al111": "O98 1.70, O119 1.72, O116 1.74, O105 1.93", "C112": "H117 1.09, H114 1.09, H113 1.09, H115 1.09", "H117": "C112 1.09", "O119": "H121 0.96, Al111 1.72", "H120": "O104 0.98"}, "bader_charges_e": {"O104": -1.51, "Al111": 2.49, "C112": 0.13, "H117": 0.01, "O119": -1.43, "H120": 0.7}, "gap_eV": {"r²SCAN+rVV10": 6.15, "HSE06-D3(BJ)": 7.18}, "dipole_e_Å": 0.22, "other_bonds_since_the_reactants": "O105–Al111 formed, and O104–Al111 parted"}, {"state": "the surface after the step", "is": "a minimum", "lengths_Å": {"Al111–O119": 1.72, "H120–O104": 0.98, "O119–H120": 1.8}, "stiff_vibrations_per_cm": [3386, 3871, 3883], "bonded_neighbours_Å": {"O104": "H120 0.98, Si81 1.60", "Al111": "O98 1.70, O119 1.72, O116 1.74, O105 1.93", "O119": "H121 0.96, Al111 1.72", "H120": "O104 0.98"}, "bader_charges_e": {"O104": -1.49, "Al111": 2.49, "O119": -1.47, "H120": 0.68}, "gap_eV": {"r²SCAN+rVV10": 6.16, "HSE06-D3(BJ)": 7.18}, "band_edges_from_the_vacuum_eV": {"r²SCAN+rVV10": {"highest_filled": -7.56, "lowest_empty": -1.4}, "HSE06-D3(BJ)": {"highest_filled": -8.49, "lowest_empty": -1.31}}, "dipole_e_Å": 0.25, "other_bonds_since_the_reactants": "O105–Al111 formed, and O104–Al111 parted"}, {"state": "the leaving gas", "is": "a molecule of CH₄", "lengths_Å": {"H117–C112": 1.09}, "bonded_neighbours_Å": {"C112": "H115 1.09, H114 1.09, H117 1.09, H113 1.09", "H117": "C112 1.09"}, "bader_charges_e": {"C112": 0.05, "H117": -0.05}, "homo_lumo_gap_eV": {"r²SCAN+rVV10": 9.67, "HSE06-D3(BJ)": 10.15}}]}, "structures": {"about": "Positions in Å of the reacting groups and the atoms that hold them, with the vacuum along +z. The slab is periodic in its plane, so two bonded atoms may be printed a cell apart. The minima and saddles are r²SCAN+rVV10's.", "the path's start": "Si81 5.07 12.27 12.76; O98 1.10 11.18 13.83; O104 4.77 11.63 14.24; O105 1.36 14.88 14.31; Al111 1.00 11.81 15.42; C112 0.96 10.58 16.92; H113 0.10 9.91 16.86; H114 1.85 9.94 16.94; H115 0.91 11.08 17.90; O116 -0.22 13.12 15.44; H117 4.88 10.68 14.33; O119 2.59 12.83 15.47; H120 3.39 12.40 15.07; H121 2.43 13.69 15.00", "the saddle": "Si81 5.06 12.30 12.86; O98 1.27 11.24 13.83; O104 4.76 11.81 14.35; O105 1.24 14.83 14.26; Al111 1.98 11.42 15.39; C112 3.40 9.97 15.66; H113 2.52 9.33 15.52; H114 4.17 9.34 15.20; H115 3.62 10.06 16.72; O116 0.92 11.47 16.72; H117 3.99 10.91 14.88; O119 2.90 13.00 15.45; H120 3.79 12.76 14.98; H121 2.45 13.77 15.03", "the path's end": "Si81 5.04 12.29 12.85; O98 1.23 11.53 13.63; O104 4.84 11.65 14.30; O105 1.04 14.56 14.09; Al111 1.19 12.77 14.79; C112 2.04 9.14 15.91; H113 1.21 8.80 15.28; H114 2.28 8.36 16.64; H115 1.76 10.05 16.43; O116 -0.36 13.02 15.56; H117 2.91 9.33 15.28; O119 2.67 12.72 15.66; H120 4.09 11.98 14.85; H121 2.90 13.33 16.36"}, "run_times": ["search for the lowest product with the learned potential PET-MAD and D3(BJ), 3 runs (121 to 125 atoms): 518 to 918 s each on 16 vCPUs (AMD EPYC).", "first guesses at the step's saddles with the learned potential PET-MAD and D3(BJ), 3 runs (121 to 125 atoms): 434 to 588 s each on 16 vCPUs (AMD EPYC).", "relaxations with a learned potential, and not DFT, 4 runs (116 to 121 atoms): 41 to 61 s each on one shared H100.", "checks of the proposed structures with the learned potential PET-MAD and D3(BJ), 4 runs (121 to 125 atoms): 47 to 210 s each on 8 vCPUs (AMD EPYC, Intel Xeon).", "search for the step's paths with the learned potential PET-MAD and D3(BJ) (121 atoms): 4,649 s on 16 vCPUs (AMD EPYC).", "searches for saddles and their ends with a learned potential, and not DFT, 3 runs (121 atoms): 21 to 461 s each on one shared H100.", "single points of a molecule or a capped cluster in HSE06-D3(BJ), ωB97M-V, r²SCAN+rVV10, in a triple-zeta basis, in PySCF, 7 runs (3 to 24 atoms): 11 to 216 s each on 8 vCPUs (AMD EPYC, Intel Xeon).", "CCSD(T) of a molecule or a capped cluster in a triple-zeta basis, with MP2 in a quadruple-zeta one, in PySCF, 5 runs (19 to 24 atoms): 386 to 1,365 s each on 16 vCPUs (AMD EPYC, Intel Xeon).", "CCSD(T) of a molecule or a capped cluster in a triple-zeta basis, with MP2 in a quadruple-zeta one, in PySCF, 2 runs (3 to 5 atoms): 8 to 9 s each on 8 vCPUs (AMD EPYC, Intel Xeon)."]}